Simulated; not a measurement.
{"property": "capture of carriers at a defect's level", "host": "α-quartz SiO₂", "formula": "SiO2", "space_group": "P3_221", "defect": "As on a site of Si next to P on a site of Si", "symbol": "As_Si–P_Si", "level": "(-1/-2)", "method": "Every value is calculated by DFT, and not measured, in our plane-wave PAW DFT code. Each is under its method's name: the screened hybrid HSE06; DD-r²SCAN, which is r²SCAN with a share of 1/ε∞ = 0.417 of unscreened exact exchange; the middle-range hybrid HISS; or plain r²SCAN, whose gap is too narrow. The cell has 144 sites, on r²SCAN's lattice, with one mean-value k-point and smooth cutoffs centred on 510 eV (HSE06 and HISS) and 540 eV (DD-r²SCAN and r²SCAN). Each charge's start came from a search of many sites, shapes and spins in r²SCAN and HSE06, on an earlier build. HSE06 relaxed those starts. To find two states that a downhill path joins, one charge's structure is then given the other charge and relaxed. Each method relaxed both states at those spins, and followed each along the line through the minima, with closed shells kept unpolarised. Lower electronic states were searched for at both minima's structures, and not at the other points. The points take a looser SCF tolerance than the default, which moved a test's energy by under 0.2 meV. Where the carrier leaves its orbital on the defect, the difference of the two curves is extended as a straight line. Levels have Kumagai and Oba's correction (Phys. Rev. B 89, 195205), and count from that method's own band edges. The ions beyond the cell are added, as a second vibration that a point charge displaces, to the relaxation energies, Huang–Rhys factors, light, barriers and cross-sections. Cross-sections follow Alkauskas, Yan and Van de Walle (Phys. Rev. B 90, 075202), on each method's anharmonic curves. All take HSE06's electron–phonon coupling with the bands within 26 meV of the edge, uncorrected for the cell's charge, and a point charge's Sommerfeld factor at HSE06's harmonic mean mass. That analysis is by our own code. There is no spin–orbit coupling, dispersion term, vibrational entropy or narrowing of the gap by vibrations.", "lab_check": {"result": "This kind missed most of the marks that were set before it was compared with measurements. Only its levels passed. The figures are HSE06's, mostly for Si, Ge and GaN, and no gate oxide or silicon nitride was checked.", "levels": "Passed in HSE06 and DD-r²SCAN, and missed in the other two. 55 of 57 were found, and missed by 0.13 eV on average (10% of the gap), and by up to 0.67. DD-r²SCAN's missed by 0.13, HISS's by 0.18 and r²SCAN's by 0.28. Differences within a host missed by 0.14 eV, which is 90% of their mean size, though those over 0.2 eV had the right sign in 93% of pairs. The only three in oxides (Ga₂O₃ and ZnO) were all about 0.4 eV too shallow (34 to 71% of their depth). HSE06's gaps of GaN and AlN are 8% too narrow, and the other hybrids' 5 to 16% too wide. Oxides' gaps may be further off.", "relaxation_energies": "Missed. 20 were too large by 0.17 eV on average (53% of the measured mean), as an offset and not a factor, and the other hybrids' were larger still. In GaN about 0.07 eV of that comes from how the measured ones are defined. Changes within a host were good to 28%, and those over 0.1 eV had the right sign in 96% of pairs. Ten phonon energies were 37% too low, largely as they leave out the ions beyond the cell.", "light": "Missed. All 16 energies were too low, by 0.45 eV on average (17%; DD-r²SCAN's missed by 12% and HISS's by 11%) and by up to 1.3 in ZnO, though changes over 0.2 eV within a host all had the right sign. Ten widths in GaN were within 11% on average, but their order was unreliable.", "cross_sections": "Missed badly. 30 of 44 got a value. The 16 that release under three times their relaxation energy were off by a median factor of 10, and by up to 10⁵. The other 14 were off by a median factor of about 6,000, and by up to 10¹⁰ or more, nearly all too low, as were all 7 at attractive centres.", "barriers": "Missed. The cross-sections' own had a value for only 11, which missed by 0.02 eV on average, or as much as their size. Of the 16 classical barriers on the curves, 8 were under 0.1 eV, and the rest were 0.12 to 2.3 eV. So a high barrier or a small cross-section here doesn't show that the real capture is slow."}, "known_error": "A random sample, of 69 levels of 25 defects, was repeated in HSE06 in a cell about twice as large, at one k-point. In gaps over 2 eV the levels moved by 0.3% of the gap on average, the relaxation energies by 1.5% of their mean and the barriers by 5% of theirs. In narrower gaps those were 1.3%, 7% and 27%, the last mostly in a few cases. Cross-sections typically moved under twofold, but at worst by over 10⁵ (in Ge). By the later, fuller set of those repeats, about one in nine distances between the minima, and one in seven Huang–Rhys factors, moved by 10% or more. Searching 26 crossings in all coordinates changed their barriers by about 20% of their mean, and lowered 5 by over 0.1 eV. In a small cell, VASP's HSE06 repeated 172 sums of the two relaxation energies to 0.3% of their mean in the wider gaps, and to 0.5% in the narrower. In one more it ended in another electronic state, and was 55% higher. A barrier that rests on an extended curve is rough. Searching 61 defects again, with three times the random moves, found a lower state at 7 of their 183 stable charges (4%).", "definitions": "Q is the mass-weighted distance along the straight line from the higher charge's minimum (x = 0) to the lower's (x = 1). A charge's relaxation energy is its energy at the other's structure above its own minimum. Its phonon energy is from the cell's curvature along Q about that minimum, and its Huang–Rhys factor counts the phonons in its relaxation. A barrier on the curves is the least classical energy at which the two states meet, with the carrier at its band's edge. Tunnelling or a crossing off the line can make a real activation energy far lower, and a repulsive centre's field adds to it. Marcus's is (released − λ)²/4λ, for the mean relaxation energy λ, where the two are within twofold. A capture is inverted if it releases more than the final charge's relaxation energy. Light's energies are vertical ones, between the level and that band's edge. They're given where they lie in the gap and both charges keep the carrier on the defect, and don't show that it glows. A width is at half height, for a Gaussian. It takes one vibration along the line for all those in the cell, and so is narrower than they would give wherever soft and stiff ones both take part. A cross-section is for direct capture by many phonons alone, into one final structure, and is the coefficient over √(3kT/m), with the density-of-states mass. It leaves out capture through excited or hydrogen-like states, other vibrations, Auger capture and light, so a real one can be far larger. The carrier is taken to be in its band, though many oxides trap holes by themselves. A host's atom between the sites, with an empty site beside it, has sometimes just swung aside by about 1 Å, with its bonds whole. A small v is a vacancy.", "notes_with_values_in_HSE06_unless_they_name_another_method": ["Some of these results are doubtful; see the notes after them."], "band_gap_eV": {"HSE06": 7.82, "DD-r²SCAN": 10.58, "HISS": 8.97, "r²SCAN": 6.61}, "level_above_valence_band_eV": {"HSE06": 7.55, "DD-r²SCAN": 9.66, "HISS": 8.5, "r²SCAN": 6.59}, "distance_between_the_minima_u½Å": {"HSE06": 9.01, "DD-r²SCAN": 14.58, "HISS": 14.73, "r²SCAN": 8.8}, "longest_move_of_an_atom_Å": {"HSE06": 0.63, "DD-r²SCAN": 1.57, "HISS": 1.58, "r²SCAN": 0.6}, "part_of_each_relaxation_energy_from_ions_beyond_the_cell_eV": 0.33, "states": [{"charge": -1, "net_spin_μB": 1, "structure_in_HSE06": "One P lies on a 4-fold site of Si, with 4 O at 1.45 to 1.57 Å. One As lies 0.81 Å from a 4-fold site of Si, with 3 O at 1.82 to 2.07 Å. Those two atoms are 3.87 Å apart.", "relaxation_energy_eV": {"HSE06": 2.05, "DD-r²SCAN": 2.26, "HISS": 2.24, "r²SCAN": 1.97}, "phonon_energy_meV": {"HSE06": 16, "DD-r²SCAN": 24, "HISS": 23, "r²SCAN": 16}, "Huang_Rhys_factor": {"HSE06": 110.0, "DD-r²SCAN": 84.0, "HISS": 84.0, "r²SCAN": 110.0}}, {"charge": -2, "net_spin_μB": 0, "structure_in_HSE06": "One O lies between the sites, with 2 Si at 1.58 to 1.63 Å. One O lies between the sites, with 1 Si at 1.57 Å and 1 As at 2.05 Å. One P lies on a 4-fold site of Si, with 4 O at 1.44 to 1.57 Å. One As lies between the sites, with 3 O at 1.87 to 2.09 Å. A 2-fold site of O is empty, 1.27 Å from the O, 1.39 Å from the O and 5.88 Å from the P. A 2-fold site of O is empty, 3.48 Å from the O, 1.48 Å from the O and 3.96 Å from the P. A 4-fold site of Si is empty, 5.02 Å from the O, 2.97 Å from the O and 3.08 Å from the P.", "relaxation_energy_eV": {"HSE06": 1.54, "DD-r²SCAN": 1.65, "HISS": 1.69, "r²SCAN": 1.38}, "phonon_energy_meV": {"HSE06": 18, "DD-r²SCAN": 25, "HISS": 25, "r²SCAN": 17}, "Huang_Rhys_factor": {"HSE06": 70.0, "DD-r²SCAN": 54.0, "HISS": 57.0, "r²SCAN": 63.0}}], "electron_capture": {"reaction": "As_Si–P_Si(-1) + e⁻ → As_Si–P_Si(-2)", "centre": "repulsive", "energy_released_eV": {"HSE06": 0.28, "DD-r²SCAN": 0.92, "HISS": 0.47, "r²SCAN": 0.02}, "Marcus's_barrier_eV": {"HSE06": 0.32, "DD-r²SCAN": 0.14, "HISS": 0.28, "r²SCAN": 0.41}, "absorbed_light_that_frees_the_carrier_eV": {"HSE06": 2.33, "DD-r²SCAN": 3.17, "HISS": 2.71, "r²SCAN": 1.99}, "doubts_on_the_cross_section": "A point charge overstates the repulsion of so heavy or weakly screened a carrier.", "direct_multiphonon_cross_section_at_300_K_cm²": {"HSE06": "under 1e-24", "r²SCAN": "under 1e-24"}, "in_HSE06": {"coupling_eV_per_u½Å": 0.0003, "coupling_taken_at": "As_Si–P_Si(-2)", "Sommerfeld_factor_at_300_K": 3.5e-05}}, "hole_capture": {"reaction": "As_Si–P_Si(-2) + h⁺ → As_Si–P_Si(-1)", "centre": "attractive", "energy_released_eV": {"HSE06": 7.55, "DD-r²SCAN": 9.66, "HISS": 8.5, "r²SCAN": 6.59}, "barrier_rests_on_an_extended_curve_in": "r²SCAN", "barrier_on_the_curves_eV": {"HSE06": "over 2.5", "DD-r²SCAN": "over 2.5", "HISS": "over 2.5", "r²SCAN": "over 2.5"}, "Marcus's_barrier_eV": {"HSE06": "over 2.5", "DD-r²SCAN": "over 2.5", "HISS": "over 2.5", "r²SCAN": "over 2.5"}, "emitted_light_eV": {"HSE06": 5.5, "DD-r²SCAN": 7.41, "HISS": 6.26, "r²SCAN": 4.61}, "its_width_at_0_K_eV": {"HSE06": 0.57, "DD-r²SCAN": 0.53, "HISS": 0.53, "r²SCAN": 0.56}, "doubts_on_the_cross_section": "In HSE06 the capture releases over three times its relaxation energy, where one vibration gives far too little, and other routes usually take over. An attractive centre often captures much faster through its hydrogen-like states.", "direct_multiphonon_cross_section_at_300_K_cm²": {"HSE06": "under 1e-24", "r²SCAN": "under 1e-24"}, "in_HSE06": {"coupling_eV_per_u½Å": 0.0083, "coupling_taken_at": "As_Si–P_Si(-1)", "Sommerfeld_factor_at_300_K": 130.0}}, "agreement_between_methods": {"the_level_lies": {"in the gap's upper half": "HSE06, DD-r²SCAN, HISS and r²SCAN"}, "the_lower_barrier_on_the_curves_is": {"the electron's": "HSE06, DD-r²SCAN, HISS and r²SCAN"}, "the_electron's_capture_is": {"not inverted": "HSE06, DD-r²SCAN, HISS and r²SCAN"}, "the_hole's_capture_is": {"inverted": "HSE06, DD-r²SCAN, HISS and r²SCAN"}, "range_of_λ_among_the_hybrids_as_percent_of_its_mean": 9}, "atoms_in_HSE06": {"orbital_that_takes_the_carrier": "By Löwdin's projections at x = 0.5 and one k-point, which can make like atoms differ, it has 72% on As1 (mostly p) and 6% on Si1 (mostly p), and 1% on the half of the atoms that is furthest from the defect.", "bonds_and_near_distances_that_change_most_Å_from_-1_to_-2": ["Si1–O11 1.623 → 1.756", "O6–As1 1.935 → 2.047", "Si1–O8 1.606 → 1.657", "O5–As1 1.819 → 1.868", "Si1–O9 1.614 → 1.660", "Si1–O10 1.612 → 1.653"], "columns": "atom | place at x = 0, in Å from the defect's middle | move to x = 1, in Å | moments at x = 0 and 1, in μB | Bader charges likewise", "nearest_atoms": ["P1 | 1.46 0.01 1.27 | -0.07 0.00 0.01 | 0.01 0.00 | 3.89 3.88", "As1 | -1.46 -0.01 -1.27 | -0.28 -0.20 -0.48 | 0.66 0.00 | 1.32 0.82", "O1 | 0.67 0.76 0.32 | -0.14 -0.11 0.00 | 0.04 0.00 | -1.53 -1.52", "O2 | 0.90 -1.35 1.79 | 0.01 -0.01 0.09 | 0.00 0.00 | -1.64 -1.64", "O3 | 1.71 0.80 2.60 | -0.07 0.07 -0.02 | 0.00 0.00 | -1.65 -1.65", "O4 | 2.87 -0.39 0.72 | -0.06 0.04 0.02 | 0.00 0.00 | -1.64 -1.64", "O5 | -2.09 -0.48 0.37 | -0.29 -0.28 -0.45 | 0.05 0.00 | -1.48 -1.50", "O6 | -1.39 -1.88 -1.76 | -0.21 -0.30 -0.51 | 0.06 0.00 | -1.52 -1.54", "O7 | -2.14 1.92 -0.98 | -0.05 -0.20 -0.10 | 0.05 0.00 | -1.54 -1.54", "O8 | -3.75 1.24 -3.10 | -0.15 0.23 -0.09 | 0.03 0.00 | -1.69 -1.69", "O9 | -2.18 -0.26 -4.73 | 0.06 0.01 0.03 | 0.00 0.00 | -1.68 -1.68", "Si1 | -3.65 0.01 -4.12 | 0.17 -0.01 0.32 | 0.02 0.00 | 3.35 3.09", "O10 | -4.14 -1.37 -3.44 | -0.12 -0.05 0.02 | 0.01 0.00 | -1.68 -1.69", "O11 | -4.62 0.35 -5.38 | 0.13 -0.09 0.17 | 0.00 0.00 | -1.68 -1.66"]}, "curves_in_HSE06": {"columns": "x | Q in u½Å | the cell's energy in eV above its own minimum, of As_Si–P_Si(-1) | of As_Si–P_Si(-2). Brackets mark a point that the curve leaves out, as one charge's electrons are changing their state there or before it, and a dash one that wasn't obtained.", "points": ["-0.85 | -7.70 | 2.621 | (4.538)", "-0.65 | -5.89 | 1.425 | (3.302)", "-0.45 | -4.08 | 0.631 | (2.395)", "-0.25 | -2.28 | 0.180 | 1.757", "0.00 | 0.00 | 0.000 | 1.205", "0.17 | 1.50 | 0.063 | 0.926", "0.33 | 3.00 | 0.233 | 0.677", "0.50 | 4.51 | 0.486 | 0.446", "0.67 | 6.01 | 0.811 | 0.235", "0.83 | 7.51 | 1.212 | 0.070", "1.00 | 9.01 | 1.718 | 0.000", "1.25 | 11.24 | 2.754 | 0.234", "1.38 | 12.45 | 3.540 | 0.639", "1.53 | 13.82 | 4.707 | 1.445", "1.68 | 15.11 | 6.181 | 2.652"]}, "host_crystal": {"primitive_cell_Å": ["4.9192 0.0000 0.0000", "-2.4596 4.2602 0.0000", "0.0000 0.0000 5.4160"], "supercell_matrix": [[-2, 1, 0], [-2, -3, 0], [2, 1, 2]], "nearest_image_Å": 13, "means_over_directions_in_r²SCAN": {"optical_permittivity": 2.4, "static_permittivity": 4.5, "mean_longitudinal_optical_phonon_meV": 124}, "masses_of_one_band_and_valley_in_HSE06": {"electron": {"density_of_states": 0.49, "harmonic_mean": 0.49}, "hole": {"density_of_states": 4.2, "harmonic_mean": 3.0}}}, "notes_on_the_results": {"notes_with_values_in_HSE06_unless_they_name_another_method": ["As_Si–P_Si(-1) is never the lowest charge (a negative U), by at least 0.53 eV: 0 and -2 are equal at 6.84 eV from the valence band's edge.", "This As_Si–P_Si(-2) lies 1.24 eV above the lowest that was found at that charge, and so is metastable. The level between the two charges' lowest states is at 6.31 eV from the valence band's edge.", "In As_Si–P_Si(-2), As has left its site.", "In HSE06 and r²SCAN an atom moves by over 0.6 Å, so one straight vibration describes the change only roughly.", "In DD-r²SCAN and HISS an atom ended over 0.25 Å from its start, so the values are for another structure than HSE06's.", "In DD-r²SCAN and HISS a curve has a hump between the minima, so the straight line is a poor path, and its barriers, phonon energies and cross-sections may be far off.", "A level that involves a strongly relaxed state can depend on the cell. "]}, "run_times": ["HSE06 relaxation and search for lower electronic states in our DFT code, 4 runs (144 atoms): 17 to 28 s each on one H100.", "HSE06 in our DFT code: both charges' relaxations, the points of both curves, and the searches for lower electronic states (144 atoms): 188 s on one H100.", "HSE06 relaxation of the perfect supercell, and band edges in the primitive cell, in our DFT code (144 atoms): 15 s on one H200.", "HSE06 electron–phonon couplings with the band edges in our DFT code (144 atoms): 126 s on one H100.", "DD-r²SCAN in our DFT code: both charges' relaxations, the points of both curves, and the searches for lower electronic states (144 atoms): 321 s on one H100.", "DD-r²SCAN relaxation of the perfect supercell, and band edges in the primitive cell, in our DFT code (144 atoms): 14 s on one H200.", "HISS in our DFT code: both charges' relaxations, the points of both curves, and the searches for lower electronic states (144 atoms): 279 s on one H100.", "HISS relaxation of the perfect supercell, and band edges in the primitive cell, in our DFT code (144 atoms): 24 s on one H200.", "r²SCAN in our DFT code: both charges' relaxations, the points of both curves, and the searches for lower electronic states (144 atoms): 695 s on 32 vCPUs (AMD EPYC 9755).", "r²SCAN relaxation of the perfect supercell, and band edges in the primitive cell, in our DFT code (144 atoms): 10 s on 32 vCPUs (AMD EPYC)."]}